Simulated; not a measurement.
{"formula": "Y2Ni5Cu5", "space_group": "Pmmm", "property": "Bader charges", "method": {"name": "r²SCAN, with Bader's analysis of the density", "program": "our DFT code", "known_error": "In our tests on over 100 crystals, our DFT code's and VASP's mean charges of an element differed by 0.01 e in the median, and by about 0.3 e at most, in perchlorates, where our DFT code's match a calculation with all the electrons."}, "notes": ["Sites are numbered by element in the order of the structure's list, and are given only where an element's atoms differ by 0.05 e or more.", "A Bader charge is not an oxidation state: in a salt it's usually smaller, and in an alloy it also counts how the atoms share the space.", "Our own script averages the atoms' charges, and gives any maximum of the density on a bond between two like atoms of a non-metal or metalloid to those atoms.", "Electrons between the atoms, as in an electride, count as an atom's unless the density has a maximum there."], "values": {"mean_charges_e": {"Y": 1.72, "Ni": -0.41, "Cu": -0.28}, "charges_of_unlike_sites_e": {"Ni1": -0.36, "Ni2": -0.41, "Ni3": -0.43}, "mean_basin_volumes_Å3": {"Y": 14.6, "Ni": 13.4, "Cu": 13.8}}, "structure": {"cell": {"a": 3.989, "b": 4.901, "c": 8.446}, "sites": [["Y", "1a", 0, 0, 0], ["Y", "1g", 0, 0.5, 0.5], ["Ni", "1d", 0.5, 0, 0.5], ["Ni", "2q", 0, 0, 0.3386], ["Ni", "2r", 0, 0.5, 0.1654], ["Cu", "1f", 0.5, 0.5, 0], ["Cu", "4v", 0.5, 0.2494, 0.2514]], "relaxed_in": "r²SCAN", "starting_structure": "a calculated one from the Open Quantum Materials Database"}, "ground_state": {"method": "r²SCAN", "program": "our DFT code", "energy_above_hull_meV_per_atom": 0, "magnetic_order": "none"}, "run_times": {"this_property": ["Our DFT code, r²SCAN single point with Bader charges (12 atoms, 504 k-points): 71 s on 4 vCPUs (AMD EPYC)."]}}